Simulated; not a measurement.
{"step": "CO2* → CO* + O*", "face": "θ-CuAl₂(101)", "about": "Part of a network of reactions for the thermal atomic layer deposition of CuAl2 on itself. The slab was cut from the crystal at rev-vdW-DF2's lattice (a = 6.044, c = 4.870 Å), and is 6.3 Å thick, with its lowest 42% of atoms held and Al and Cu outermost. In rev-vdW-DF2 its surface energy is 20% above that of the lowest face that was tried, (001), at chemical potentials midway between those of the film's equilibria with its two neighbouring solids. In rev-vdW-DF2's tests of this slab with Cl, CO and an adatom, a finer k-mesh than the energies' moved an energy of adsorption by up to 0.03 eV (2.5%), a wider cell (where the site was the same) by 0.01 eV (1.1%), and more held layers by 0.11 eV (10.4%), where the percentages are of those energies' mean size. By rev-vdW-DF2's static energies this ending would take up more Al even at the film's Al-poor limit, so a lone fragment here binds to a face that would probably be partly covered. The film is taken to be this form of the crystal, though it may grow in another, or be amorphous.", "method": "Plane-wave PAW DFT in our DFT code. rev-vdW-DF2 made the structures and vibrations, from starts that learned potentials proposed, and r²SCAN+rVV10, optB88-vdW and RPBE are single points on those structures. optB88-vdW is close kin to rev-vdW-DF2, so their agreement shows little, and RPBE has no dispersion, so it binds large fragments too weakly. A star marks what is adsorbed. Each fragment is alone in its cell on a clean face, where a film that grows is crowded and rough. Energies are electronic, with no zero-point energy unless they say so. The slab is Al48Cu24, with its lowest 30 atoms held, in a cell of 1.41 nm² by 22.5 Å, with a dipole correction. Its k-mesh is 2×2 shifted for structures and 3×3 shifted for energies, which are extrapolated from a Gaussian smearing of 0.2 eV. Each energy had a search for lower electronic states. rev-vdW-DF2's also tested for a magnet, and the other methods have spin only where it found one. Wavenumbers are with the slab held still, so by the reduced mass the stretch of a bond to one of its atoms is too low, by up to about half where that atom is much the lighter. Reactants and products are each at their lowest found, and apart, from runs that aren't among those timed here. Free molecules and solids were relaxed in rev-vdW-DF2 too, in cells and meshes of their own, and each method has one cutoff for them and the slab. Atoms count as bonded within 1.22 times the sum of their covalent radii plus 0.1 Å, and hollows of different stacking aren't told apart.", "search": "The learned potential PET-MAD began 18 scans and 40 guesses with the bonds half made, and refined the lowest, which it also tried at 24 other places. Another learned potential climbed from 32 copies of the lowest tops. DFT tried 4 of the lowest paths, and a lower one may exist. Moves between sites and conformers are taken to be faster than the step. One calculator jumped between all these structures, which is the likely cause of any warning on its trajectory's energy.", "known_errors": ["Against 15 barriers of small molecules on Ru, Rh, Ir and NiAl, derived from measurements (three are those of functionals that match molecular beams, one of them RPBE), the mean absolute error was 0.41 eV (46% of the mean size) in rev-vdW-DF2, 0.50 (55%) in r²SCAN+rVV10, 0.35 (39%) in optB88-vdW and 0.16 (18%) in RPBE. On average rev-vdW-DF2 put the 7 from the gas 0.56 eV (77%) too low, the 5 splittings on the surface 0.29 eV (31%) too low and the 3 recombinations 0.28 eV (22%) too high. In rev-vdW-DF2, 29 differences between them of over 0.2 eV (0.87 on average) were 58% off, and 86% had the right sign. So rev-vdW-DF2 missed our pass mark (0.2 eV and 25%, with differences under 50% off and 85% right in sign). RPBE met it. Trends between faces are barely tested. No measured case had a halogen, a precursor or a large ligand, or was on Mo or a silicide.", "A random 162 steps were searched again on PET-MAD alone, about three times as hard and from another seed. In rev-vdW-DF2 its top was over 0.1 eV lower (about 14% of a typical barrier) in 24, and that much higher in 11. Only 10 of the lower ones were converged saddles that lead to the products, and those were at most 0.5 eV lower.", "As a test of the program alone, VASP made r²SCAN+rVV10 single points on the same structures for 1099 steps of smaller fragments without spin. Its barriers differed from our DFT code's by a mean 0.004 eV (0.6% of their mean size), and by at most 0.03."], "outcome": "The top is a saddle that was converged on DFT's forces, with a negative curvature along its mode. DFT relaxations from its two sides gave the structures before and after it. Those could stop at 0.05 eV/Å, so either may be a shelf and no true minimum.", "top_above_the_reactants_eV": {"rev-vdW-DF2": 0.62, "r²SCAN+rVV10": 0.73, "optB88-vdW": 0.64, "RPBE": 0.43, "range": "0.30 eV, 50% of their mean size (0.11 eV without RPBE)"}, "top_above_the_free_molecule_eV": {"rev-vdW-DF2": -0.12, "r²SCAN+rVV10": -0.11, "optB88-vdW": -0.19, "RPBE": 0.51, "range": "0.70 eV, 301% of their mean size (0.08 eV without RPBE)", "signs": "differ, but only by RPBE's"}, "reaction_energy_eV": {"rev-vdW-DF2": -0.85, "r²SCAN+rVV10": -0.88, "optB88-vdW": -0.97, "RPBE": -0.48, "range": "0.49 eV, 62% of their mean size (0.12 eV without RPBE)", "signs": "agree"}, "rates": {"about": "By transition-state theory, at kT/h over the highest in free energy of the top and the two sides, with no tunnelling, diffusion or count of equivalent paths. Where two fragments meet, a constant is per site, and is to be multiplied by both coverages. The adsorbate's atoms vibrate harmonically on a rigid slab, with imaginary modes and those under 50 cm⁻¹ raised to that, which understates the entropy of what is loosely bound.", "°C": [200, 300, 400], "forward": {"rev-vdW-DF2_zero_point_change_to_the_top_eV": -0.03, "rev-vdW-DF2_prefactor_over_the_top_at_300_°C_per_s": "2.0e+13", "log10_rate_constant_per_s": {"rev-vdW-DF2": [6.9, 8.1, 8.9], "r²SCAN+rVV10": [5.8, 7.1, 8.1], "optB88-vdW": [6.8, 8.0, 8.8], "RPBE": [9.0, 9.8, 10.4], "range": [3.2, 2.7, 2.3], "range_without_RPBE": [1.1, 1.0, 0.8]}}, "backward": {"rev-vdW-DF2_zero_point_change_to_the_top_eV": 0.03, "rev-vdW-DF2_prefactor_over_the_top_at_300_°C_per_s": "2.0e+13", "log10_rate_constant_per_s": {"rev-vdW-DF2": [-2.7, 0.1, 2.1], "r²SCAN+rVV10": [-4.2, -1.2, 1.0], "optB88-vdW": [-4.1, -1.1, 1.1], "RPBE": [3.3, 5.0, 6.3], "range": [7.5, 6.2, 5.3], "range_without_RPBE": [1.5, 1.3, 1.1]}}, "from_the_gas": {"about": "Of an ideal gas that is trapped at every collision, and then either leaves or takes this step, on 15 sites a nm².", "collisions_per_site_and_s_at_10_Pa": [12000.0, 11000.0, 10000.0], "log10_chance_per_collision": {"rev-vdW-DF2": [-1.9, -2.0, -2.1], "r²SCAN+rVV10": [-2.0, -2.1, -2.2], "optB88-vdW": [-1.1, -1.4, -1.6], "RPBE": [-8.6, -7.6, -6.8], "range": [7.5, 6.2, 5.2], "range_without_RPBE": [0.9, 0.7, 0.6]}}}, "in_rev-vdW-DF2": {"apart": {"CO2*": "O to 1 Al (×2); C to 1 Al", "CO*": "C to 3 Al and 1 Cu; O to 1 Al", "O*": "O to 3 Al"}, "along_the_path": {"before": {"eV_against_the_top_on_the_structures_mesh": -0.31, "parting_O1–C2_Å": 1.35, "bonded": "O to 1 Al; C to 1 Cu"}, "top": {"eV_against_the_top_on_the_structures_mesh": 0.0, "parting_O1–C2_Å": 1.42, "bonded": "O to 2 Al; C to 1 Cu"}, "after": {"eV_against_the_top_on_the_structures_mesh": -0.78, "parting_O1–C2_Å": 2.81, "bonded": "O to 2 Al; C to 1 Cu"}}, "at_the_top": {"bonds_to_the_slab_Å": {"O1–Al(s)": [1.82, 2.37], "C2–Cu(s)": [1.99]}, "own_bonds_Å": {"O1–C2": 1.42, "C2–O3": 1.2}, "bader_charge_e": -1.28, "bader_charges_e": {"O1": -1.34, "C2": 1.17, "O3": -1.11}, "work_function_eV": {"clean": 4.6, "with_it": 5.13}, "d_band_centre_of_the_bonded_atoms_when_clean_eV": -3.3, "largest_move_of_a_slab_atom_Å": 0.82, "wavenumbers_cm-1": "90i 51 173 227 369 420 670 752 1715", "structure_Å": "O1 0.00 0.00 1.25; C2 -0.25 -1.38 1.47; O3 -0.40 -1.80 2.58; Al(s) 1.61 -0.54 -0.41; Al(s) -1.16 0.52 -0.06; Cu(s) -0.22 -2.34 -0.27"}}, "notes": ["No barrier was sought between the gas and its adsorbed state."], "notes_on_the_results": {"doubts": ["The top moves an atom of the slab by 0.82 Å, so it doesn't simply lie on the face as that was cut."]}, "run_times": ["a search for a fragment's poses with the learned potential PET-MAD (75 atoms): 414 s on 16 vCPUs (AMD EPYC).", "a search for a step's saddles with the learned potential PET-MAD (75 atoms): 1,171 s on 16 vCPUs (AMD EPYC).", "rev-vdW-DF2 search for a saddle and its ends in our DFT code, with the learned potential PET-MAD choosing the steps, 2 runs (75 atoms): 293 to 930 s each on 16 vCPUs (AMD EPYC, Intel Xeon).", "rev-vdW-DF2 relaxation of a slab in our DFT code (72 atoms): 53 s on 16 vCPUs (Intel Xeon).", "rev-vdW-DF2 single point on a slab in our DFT code, with a search for lower electronic states, 3 runs (72 to 75 atoms): 18 to 276 s each on 16 vCPUs (AMD EPYC, Intel Xeon).", "r²SCAN+rVV10 single point on a slab in our DFT code, with a search for lower electronic states, 2 runs (72 to 75 atoms): 152 to 348 s each on 16 vCPUs (Intel Xeon).", "optB88-vdW single point on a slab in our DFT code, with a search for lower electronic states, 2 runs (72 to 75 atoms): 28 to 60 s each on 16 vCPUs (AMD EPYC).", "RPBE single point on a slab in our DFT code, with a search for lower electronic states, 2 runs (72 to 75 atoms): 21 to 76 s each on 16 vCPUs (AMD EPYC, Intel Xeon).", "searches for saddles and their ends with a learned potential, and not DFT (75 atoms): 32 s on one shared H100.", "rev-vdW-DF2 force constants of an adsorbate by finite differences in our DFT code (75 atoms): 227 s on 16 vCPUs (AMD EPYC)."]}